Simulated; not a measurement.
{"formula": "MgHgSn2As4", "space_group": "I-4", "property": "band gap", "method": {"name": "HSE06, without phonons or spin–orbit coupling, but for the values that name the coupling", "program": "dft"}, "notes": ["The change that spin–orbit coupling makes to the gap is from HSE06 made self-consistent with it.", "In our tests on 16 gaps under 4 eV, HSE06 with the coupling was 0.2 eV narrower than measured on average, and it can be 1 eV narrower in an ionic crystal.", "The remaining notes are on the crystal's structure and ground state.", "The ground state's two gaps alone don't show whether spin–orbit coupling has inverted the bands."], "caution": "Some of these results are doubtful; see the notes after them.", "structure": {"cell": {"a": 6.097, "c": 11.915}, "sites": [["Mg", "2a", 0, 0, 0], ["Hg", "2c", 0, 0.5, 0.25], ["Sn", "2b", 0, 0, 0.5], ["Sn", "2d", 0, 0.5, 0.75], ["As", "8g", 0.2466, 0.2517, 0.8766]], "relaxed_in": "r²SCAN+rVV10", "starting_structure": "a calculated one from the Open Quantum Materials Database"}, "values": {"band_gap_eV": 0.45, "gap_type": "direct", "valence_top_at": "Γ", "conduction_bottom_at": "Γ", "least_direct_gap_eV": 0.45, "band_gap_with_spin_orbit_eV": 0.34, "least_direct_gap_with_spin_orbit_eV": 0.34}, "ground_state": {"method": "r²SCAN+rVV10", "program": "dft", "energy_above_hull_meV_per_atom": 13, "band_gap_eV": 0.17, "band_gap_with_spin_orbit_eV": 0.08, "magnetic_order": "none"}, "notes_on_the_results": {"notes": ["In so narrow a gap the coupling may have inverted the bands, which this calculation doesn't check."], "on_the_method": {"known_error": "In our tests on 27 semiconductors to which it gave under 1 eV, HSE06 missed the measured gap by 0.2 eV on average."}}, "run_times": {"this_property": ["HSE06 single point (8 atoms, 75 k-points): 28 s on 16 vCPUs (AMD EPYC).", "HSE06 single point with band energies (8 atoms, 75 k-points, bands at 3 k-points): 44 s on 16 vCPUs (AMD EPYC).", "HSE06+SOC single point (8 atoms, 75 k-points): 5.4 min on 16 vCPUs (AMD EPYC).", "HSE06+SOC single point with band energies, 2 runs (8 atoms, 75 k-points, bands at 3 k-points): 4.5 to 12 min each on 32 vCPUs.", "Together these used 10 vCPU-hours."]}}